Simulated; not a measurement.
{"material": "amorphous Si₆₈Al₃₂ oxide", "family": "silicate glasses and oxynitrides", "design": {"base": "Si", "second": "Al", "second_percent": 32, "third": null, "third_percent": 0, "fourth": null, "fourth_percent": 0, "nitrogen": 0}, "nominal_atomic_percent": {"Al": 11.27, "O": 64.79, "Si": 23.94}, "method": "One cell of this glass, which learned potentials quenched from the melt and DFT then relaxed. One cell's values scatter about the glass's. Springs kept the hot anions from pairing. So fast a quench leaves more disorder than a real glass has, and the composition may really crystallise or unmix. VASP then calculated the cells in r²SCAN+rVV10 at one k-point, without spin. A cell counts as relaxed if no force is over 0.15 eV/Å. A learned potential proposes how the ions follow a strain or a field, and directions in which it slides are pinned. That can leave one cell's modulus a fifth too high. The moduli are Voigt's averages, an upper bound. Neighbours are counted within 1.32 times the cation's usual distance to its three nearest anions, and their means are over the cations. The mean bond length averages each kind of bond's median. The formation energy is from the elements' crystals and molecules, whose runs had their own cutoff and k-meshes, with no correction. The electrons' responses are plain r²SCAN's. The spectrum is of independent electrons on a finer mesh, with the empty bands raised by HSE06's shift. Tauc's line is fitted where α is 30,000 to 200,000 per cm, and no gap is given where it ends well below the cells' lowest transitions. The index is at 633 nm, from ε∞ in a finite field, with that spectrum's dispersion.", "check_against_measurements": {"summary": "Against measurements on dense films and bulk glasses of oxides and oxynitrides, this method's mean error, and its root-mean-square error in a change, were: density 1% low and 5% (45 cases); Young's modulus 18% low and 21% (29 cases); index 1% high and 3% (34 cases); dielectric constant κ 3% low and 37% (76 cases); Tauc gap 13% low and 23% (31 cases, and 1 with no value). Over amorphous materials of all sorts, they were 1% high and 2% for 50 bond lengths, and 1% high and 13% for 53 coordination numbers. No formation energy or thermal conductivity was compared.", "properties": {"density": {"bar": "met", "least_change_taken_as_resolved": "12%"}, "Young's modulus": {"bar": "missed, with an error in a change of 21% (23% among films), against a bar of 11% and 64% for predicting no change", "least_change_taken_as_resolved": "26%"}, "refractive index": {"bar": "missed, with an error in a change of 4.1% among films, against a bar of 3.5% and 19% for predicting no change", "least_change_taken_as_resolved": "7%"}, "dielectric constant κ": {"bar": "missed, with an error in a change of 37% (45% among films), against a bar of 15% and 90% for predicting no change", "least_change_taken_as_resolved": "57%"}, "Tauc gap": {"bar": "missed, with an error in a change of 23%, against a bar of 9% and 39% for predicting no change", "least_change_taken_as_resolved": "26%"}, "mean bond length": {"bar": "missed, with an error in a change of 2.7% among films, against a bar of 2% and 22% for predicting no change", "least_change_taken_as_resolved": "4%"}, "mean coordination number": {"bar": "missed, with an error in a change of 13% (15% among films), against a bar of 10% and 69% for predicting no change", "least_change_taken_as_resolved": "17%"}}}, "atoms_in_the_cell": {"Al": 12, "O": 66, "Si": 24}, "density_g_per_cm3": 2.465, "youngs_modulus_gpa": 88.495, "mean_coordination": 4.056, "mean_bond_length_angstrom": 1.669, "formation_energy_ev_per_atom": -2.981, "static_dielectric_constant": 5.073, "refractive_index": 1.529, "tauc_gap_ev": 6.368, "bulk_modulus_gpa": 60.482, "shear_modulus_gpa": 35.225, "electronic_dielectric_constant": 2.309, "hse06_gap_between_levels_at_gamma_ev": 5.748, "failures": [], "structure_from_the_learned_potential": {"cubic_cell_side_angstrom": 11.155, "positions_angstrom": {"Al": [[1.249, 4.124, 7.0], [8.494, 3.841, 2.789], [9.695, 8.464, 6.333], [10.339, 6.552, 8.932], [2.923, 2.221, 8.804], [4.571, 8.274, 3.15], [8.354, 2.731, 0.244], [8.768, 8.478, 10.584], [6.874, 1.485, 3.109], [11.077, 2.349, 9.525], [0.846, 9.192, 7.518], [1.039, 10.952, 10.072]], "O": [[2.942, 0.687, 4.88], [9.943, 9.745, 10.722], [0.384, 5.866, 3.362], [7.878, 10.855, 9.682], [11.071, 3.312, 7.912], [0.713, 5.857, 9.402], [10.684, 7.856, 7.688], [7.787, 2.492, 1.991], [5.793, 5.406, 5.27], [7.776, 8.893, 0.785], [7.981, 8.018, 9.108], [9.246, 2.986, 9.514], [7.382, 1.93, 4.72], [10.126, 7.381, 4.825], [5.308, 7.563, 0.02], [1.022, 0.706, 6.666], [9.686, 1.166, 5.7], [7.31, 5.964, 0.143], [10.77, 9.882, 6.17], [2.578, 4.063, 8.373], [8.609, 3.232, 6.795], [3.438, 1.421, 7.401], [9.409, 3.5, 4.235], [5.496, 10.127, 10.863], [7.461, 11.114, 2.524], [2.749, 6.044, 2.163], [3.669, 8.849, 1.506], [1.654, 1.46, 9.648], [1.116, 8.024, 1.743], [1.244, 9.655, 9.055], [2.071, 9.938, 3.106], [5.591, 0.917, 9.349], [2.566, 1.159, 2.353], [1.96, 3.008, 5.895], [3.724, 6.744, 6.338], [2.335, 8.992, 6.714], [6.746, 2.913, 10.706], [9.313, 5.363, 8.207], [0.462, 0.452, 4.113], [1.639, 10.384, 0.474], [9.098, 4.331, 1.02], [4.867, 4.7, 7.41], [9.141, 1.17, 0.321], [0.54, 5.459, 6.112], [3.994, 8.74, 4.649], [6.133, 7.108, 7.349], [5.308, 6.754, 3.107], [10.587, 0.613, 9.494], [6.084, 9.598, 8.279], [8.626, 8.956, 3.269], [0.448, 3.494, 10.694], [4.367, 3.044, 9.531], [9.15, 6.625, 2.18], [4.448, 1.678, 0.487], [5.148, 1.624, 2.981], [2.69, 4.857, 11.0], [0.467, 5.672, 0.862], [5.003, 5.584, 9.688], [7.102, 4.818, 3.005], [9.605, 6.848, 10.718], [7.653, 6.881, 4.396], [3.371, 3.494, 2.113], [8.052, 8.741, 6.602], [1.694, 7.452, 4.8], [5.883, 9.154, 2.24], [5.007, 5.103, 1.021]], "Si": [[8.751, 2.479, 5.332], [6.421, 5.917, 3.892], [0.465, 6.43, 4.866], [7.068, 8.351, 7.819], [11.01, 0.299, 5.618], [5.173, 6.056, 6.586], [9.423, 3.774, 8.077], [1.174, 6.44, 2.062], [3.452, 4.854, 1.303], [6.285, 10.632, 9.496], [2.016, 0.316, 3.611], [8.838, 5.913, 0.714], [4.153, 4.529, 8.816], [3.94, 1.972, 2.03], [2.975, 8.023, 5.658], [5.724, 6.012, 11.076], [7.57, 9.607, 2.205], [5.169, 8.966, 0.721], [1.059, 4.945, 10.687], [2.409, 1.485, 6.186], [2.015, 9.364, 1.605], [5.429, 2.112, 10.436], [8.911, 7.404, 3.586], [9.322, 0.044, 10.388]]}}, "structure_relaxed_by_dft": {"cubic_cell_side_angstrom": 11.142, "positions_angstrom": {"Al": [[1.264, 4.133, 7.013], [8.449, 3.816, 2.77], [9.688, 8.456, 6.347], [10.384, 6.555, 8.941], [2.933, 2.246, 8.812], [4.615, 8.275, 3.099], [8.363, 2.701, 0.23], [8.691, 8.433, 10.566], [6.916, 1.437, 3.11], [11.064, 2.343, 9.521], [0.851, 9.241, 7.505], [1.072, 10.957, 10.064]], "O": [[2.962, 0.711, 4.873], [9.88, 9.685, 10.611], [0.367, 5.829, 3.393], [7.86, 10.876, 9.565], [11.077, 3.314, 7.924], [0.749, 5.849, 9.434], [10.694, 7.877, 7.709], [7.814, 2.432, 1.971], [5.472, 5.528, 5.115], [7.777, 8.863, 0.831], [7.843, 8.006, 9.12], [9.232, 2.971, 9.5], [7.382, 1.948, 4.714], [10.118, 7.371, 4.848], [5.331, 7.609, 11.138], [1.033, 0.709, 6.651], [9.702, 1.208, 5.678], [7.298, 5.964, 0.122], [10.732, 9.894, 6.178], [2.594, 4.084, 8.358], [8.619, 3.258, 6.785], [3.435, 1.432, 7.412], [9.392, 3.532, 4.212], [5.498, 10.153, 10.782], [7.601, 11.068, 2.615], [2.76, 6.024, 2.22], [3.65, 8.82, 1.459], [1.669, 1.485, 9.67], [1.112, 8.009, 1.81], [1.315, 9.668, 9.039], [2.152, 9.922, 3.12], [5.577, 0.96, 9.284], [2.581, 1.16, 2.337], [1.962, 3.02, 5.896], [3.588, 6.768, 6.518], [2.293, 9.101, 6.603], [6.753, 2.923, 10.695], [9.339, 5.375, 8.23], [0.483, 0.428, 4.096], [1.577, 10.363, 0.502], [9.065, 4.312, 1.012], [4.91, 4.697, 7.373], [9.126, 1.126, 0.269], [0.521, 5.457, 6.154], [4.049, 8.563, 4.648], [6.093, 7.115, 7.255], [5.604, 6.905, 2.934], [10.602, 0.598, 9.455], [6.03, 9.62, 8.186], [8.412, 8.792, 3.388], [0.399, 3.486, 10.713], [4.385, 3.078, 9.509], [9.107, 6.574, 2.198], [4.437, 1.692, 0.454], [5.19, 1.499, 2.931], [2.67, 4.787, 11.052], [0.462, 5.675, 0.897], [4.96, 5.631, 9.664], [6.972, 4.661, 3.014], [9.586, 6.834, 10.696], [7.745, 6.552, 4.519], [3.474, 3.483, 2.181], [8.044, 8.722, 6.6], [1.682, 7.418, 4.804], [5.816, 9.315, 2.196], [4.995, 5.146, 1.012]], "Si": [[8.752, 2.509, 5.32], [6.4, 5.861, 3.856], [0.448, 6.41, 4.891], [7.008, 8.348, 7.78], [11.004, 0.308, 5.602], [5.067, 6.088, 6.553], [9.428, 3.785, 8.078], [1.177, 6.42, 2.11], [3.464, 4.835, 1.345], [6.263, 10.654, 9.399], [2.043, 0.319, 3.604], [8.819, 5.897, 0.708], [4.174, 4.547, 8.774], [3.978, 1.944, 2.022], [2.943, 8.014, 5.67], [5.708, 6.051, 11.05], [7.534, 9.565, 2.25], [5.147, 9.017, 0.674], [1.052, 4.921, 10.723], [2.421, 1.498, 6.183], [2.012, 9.343, 1.618], [5.437, 2.129, 10.403], [8.861, 7.275, 3.65], [9.302, 0.016, 10.301]]}}, "run_times": ["melt and quench on the learned potential PET-MAD-S 1.6 (with VASP's single points, to correct its pressure), 5 runs (97 to 102 atoms): 2,657 to 4,687 s each on 4 vCPUs (AMD EPYC, Intel Xeon).", "r²SCAN+rVV10 relaxation in VASP, 6 runs (97 to 102 atoms): 193 to 1,161 s each on 16 vCPUs (AMD EPYC, Intel Xeon).", "r²SCAN response to a field in VASP, 4 runs (97 to 102 atoms): 692 to 1,534 s each on 16 vCPUs (AMD EPYC, Intel Xeon).", "r²SCAN+rVV10 force constants in VASP, 4 runs (97 to 102 atoms): 444 to 617 s each on 16 vCPUs (AMD EPYC).", "r²SCAN+rVV10 elastic constants in VASP, 6 runs (97 to 102 atoms): 591 to 1,236 s each on 16 vCPUs (AMD EPYC, Intel Xeon).", "HSE06 levels in VASP, 4 runs (97 to 102 atoms): 117 to 164 s each on 16 vCPUs (AMD EPYC).", "r²SCAN optical spectrum in VASP, 4 runs (97 to 102 atoms): 377 to 730 s each on 16 vCPUs (AMD EPYC).", "r²SCAN response to a field in VASP (again, by damped steps, as the Born charges had missed their sum rule), 2 runs (97 to 102 atoms): 1,189 to 1,286 s each on 16 vCPUs (AMD EPYC, Intel Xeon).", "melt and quench on the learned potential PET-MAD-S 1.6 (102 atoms): 4,333 s on 4 vCPUs (AMD EPYC)."]}